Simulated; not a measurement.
{"property": "XPS core-level shifts at a defect", "host": "β-Ga₂O₃", "formula": "Ga2O3", "space_group": "C2/m", "defect": "Li on a site of Ga next to S on a site of O", "symbol": "Li_Ga–S_O(0)", "charge": 0, "series": ["Core-level shifts of S in β-Ga₂O₃", "Core-level shifts of Li in β-Ga₂O₃", "Core-level shifts of the host's atoms around a guest on a site of Ga next to S on a site of O in β-Ga₂O₃"], "method": "Every value is calculated by DFT, and not measured, in the plane-wave PAW program VASP 6.6.1. The cell has 170 sites, on a lattice from r²SCAN in our DFT code, with one mean-value k-point, a cutoff of 410 eV, a finer grid for the density than usual and the PAW files Ga_d_GW, Li_GW, O and S_GW. The start is the lowest state of this charge in an earlier search of many sites, shapes and spins, in r²SCAN and HSE06. Its relaxation is in the meta-GGA r²SCAN, as a closed shell. That state's bonds, charges and core levels are used to choose at most three atoms, within 5.5 Å of the defect. On that structure, r²SCAN, the screened hybrid HSE06 and the GGA PBEsol give each one's binding energy as the difference of two total energies (ΔSCF), without and with a whole core hole. Its electron leaves the cell, the valence electrons relax, and the atoms and the other core electrons are held. The hole has no spin, and there is no spin–orbit coupling. Such an energy holds a constant of the PAW file, so only its shift is given, from a reference in the same supercell. Our own code aligns each cell with the perfect one by its far atoms' core levels, and takes out the potential of a charged defect's images, as Kumagai and Oba's point charges (Phys. Rev. B 89, 195205) in the crystal's calculated static permittivity. Bader charges are from critic2, with the smooth valence density summed in the whole density's basins, so they can differ from all-electron ones. The warm-ups start from neutral atoms' density, which in a charged cell draws a harmless warning from VASP's mixer (BRMIX).", "definitions": "A positive shift is to a higher binding energy. It's that between two peaks of one sample, with one Fermi level, in the limit of few defects. A defect that moves the Fermi level also moves all the peaks together, which isn't counted. A charged defect's own potential is counted, with no screening by free carriers or by a nearby defect of the other sign. The initial-state part is from the Kohn–Sham core level in the ground state, and the screening part is the rest, which is negative where the electrons screen the hole better than at the reference. The final state is the one that an SCF with a closed shell reached, and there are no satellites, widths or intensities. Few atoms lie beside a dilute defect, so a shift doesn't show that its peak could be seen. A small v is a vacancy.", "lab_check": "This method missed its lab check, whose mark was a mean miss of 25%. On 36 shifts of a host's atom with one or two known bonds changed, r²SCAN's mean miss was 0.63 eV, or 56% of the measured shifts' mean size (59% in HSE06 and 52% in PBEsol). Of the 34 that were measured at 0.3 eV or more, it gave 33 the right sign and 1 almost no shift, but it gave the smaller shift of Si–H in silicon the wrong sign. All are lines of O, C, Si, Ge or As, so no metal's line was checked, and none was measured at a lone defect in a bulk crystal. They are of the same bond at a surface, at an interface or in a film, where its strain, screening and charge differ. Our shift was too large in 13 of the 14 where our defect was charged (mostly O–H), and too small in 15 of the 22 where it was neutral. On 6 shifts between two forms of a guest, mostly in heavily doped or implanted samples, r²SCAN's mean miss was 2.55 eV (89%), with every sign right. Most of that miss is from two shifts in SiO₂ between forms of opposite charge, which it made about 2.5 times too large.", "known_error": "In our tests in r²SCAN, a cell about twice as large moved 35 shifts at 16 charged defects by a mean 0.02 eV (1.5% of their mean size) and at most 0.08, and 12 shifts at 6 neutral ones by a mean 0.04 eV (6%) and at most 0.15, at a deep defect in silicon. A cutoff of 600 eV with harder PAW files for the light elements moved 20 shifts by a mean 0.01 eV (0.7%). Like atoms' core levels in the perfect cells differ by up to 0.04 eV, and mostly by under 0.01, so a shift of under 0.1 eV means little. Searching 61 defects again, with three times the random moves, found a lower state at 7 of their 183 stable charges (4%).", "notes": ["In our tests on a few gas molecules, the frozen core of this PAW file for S made S 2p shifts about 6% larger than all-electron ΔSCF's in PySCF."], "lines": [{"line": "S 2p", "atom": "S1", "which": "the defect's own S", "neighbours_in_r²SCAN": "1 O at 1.73 Å, 2 Ga at 2.29 to 2.52 Å and 1 Li at 2.52 Å", "Bader_charge_in_r²SCAN_e": -0.06, "against": "the line of S_O(0) in the same crystal", "shift_eV": {"r²SCAN": 1.3, "HSE06": 1.37, "PBEsol": 1.19}, "agreement_between_methods": "The three methods agree on the sign. They span 0.18 eV, or 14% of their mean size.", "parts_in_r²SCAN_eV": {"initial_state": 1.24, "screening": 0.06}, "alignment_and_images_included_in_r²SCAN_eV": -0.1, "reference_sites_in_r²SCAN": [{"neighbours": "3 Ga at 2.18 to 2.28 Å", "Bader_charge_e": -0.97}]}, {"line": "Li 1s", "atom": "Li2", "which": "the defect's own Li", "neighbours_in_r²SCAN": "4 O at 1.81 to 2.34 Å, 1 S at 2.52 Å and 1 Ga at 2.58 Å", "Bader_charge_in_r²SCAN_e": 0.85, "against": "the line of Li_Ga(-2) in the same crystal", "shift_eV": {"r²SCAN": 0.92, "HSE06": 0.92, "PBEsol": 0.88}, "agreement_between_methods": "The three methods agree on the sign. They span 0.04 eV, or 4% of their mean size.", "parts_in_r²SCAN_eV": {"initial_state": 1.19, "screening": -0.27}, "alignment_and_images_included_in_r²SCAN_eV": 0.66, "reference_sites_in_r²SCAN": [{"neighbours": "6 O at 1.98 to 2.26 Å", "Bader_charge_e": 0.87}]}, {"line": "O 1s", "atom": "O3", "which": "the O whose bonds the defect changes most, or one of several such, which is on or near a site of its own, 1.3 Å from the nearest part of the defect", "neighbours_in_r²SCAN": "1 S at 1.73 Å, 1 Li at 1.88 Å and 1 Ga at 1.91 Å", "Bader_charge_in_r²SCAN_e": -1.16, "against": "the line of O on the same kind of site in the perfect crystal", "shift_eV": {"r²SCAN": 0.6, "HSE06": 0.61, "PBEsol": 0.51}, "shift_from_the_mean_line_of_all_its_sites_eV": {"r²SCAN": 0.72, "HSE06": 0.74, "PBEsol": 0.62}, "agreement_between_methods": "The three methods agree on the sign. They span 0.10 eV, or 17% of their mean size.", "parts_in_r²SCAN_eV": {"initial_state": 0.92, "screening": -0.32}, "alignment_and_images_included_in_r²SCAN_eV": -0.02, "reference_sites_in_r²SCAN": [{"share": 0.33, "neighbours": "4 Ga at 1.87 to 2.08 Å", "Bader_charge_e": -1.31, "shift_from_the_mean_eV": 0.1}, {"is_this_atom's": true, "share": 0.33, "neighbours": "3 Ga at 1.84 to 1.94 Å", "Bader_charge_e": -1.3, "shift_from_the_mean_eV": 0.12}, {"share": 0.33, "neighbours": "3 Ga at 1.84 to 1.94 Å", "Bader_charge_e": -1.3, "shift_from_the_mean_eV": -0.22}]}], "structure_in_r²SCAN": {"shape": "One S lies 0.57 Å from a 3-fold site of O, with 1 O at 1.73 Å, 2 Ga at 2.29 to 2.52 Å and 1 Li at 2.52 Å. One Li lies between the sites, with 4 O at 1.81 to 2.34 Å, 1 S at 2.52 Å and 1 Ga at 2.58 Å. A 4-fold site of Ga is empty, 1.38 Å from the S and 1.15 Å from the Li. Those two atoms are 2.52 Å apart. Of the host's other atoms, these have drawn apart: O–Ga from 1.94 to 2.64 Å. The empty site of Ga is of kind 1 of 2, which has 4 O at 1.84 to 1.87 Å in the perfect crystal. The site of O that holds S is of kind 3 of 3, which has 3 Ga at 1.84 to 1.94 Å in the perfect crystal.", "largest_force_eV_per_Å": 0.03, "triplet_above_the_closed_shell_at_this_structure_and_k_point_eV": 2.28, "nearest_and_most_shifted_atoms": {"columns": "atom, x, y and z (Å from the defect's middle), Bader charge (e), and initial-state shift (eV; Ga 2p, Li 1s, O 1s and S 2p) from its own site in the perfect crystal, or for one of the defect's own atoms from its reference", "rows": ["S1 -0.415 0.227 -1.210 -0.06 +1.24", "Li2 0.370 -0.191 1.150 +0.85 +1.19", "O3 0.607 1.144 -0.155 -1.16 +0.92", "O4 1.155 -1.618 0.369 -1.32 -1.48", "O5 -1.411 -0.042 1.536 -1.31 -1.16", "Ga6 -0.056 1.610 -2.994 +1.88 +0.06", "O7 0.467 -1.490 3.090 -1.31 +0.04", "O8 0.482 1.448 2.965 -1.31 +0.19", "Ga9 0.033 -1.606 -2.884 +1.90 +0.38", "O10 2.767 0.016 2.051 -1.31 +0.15", "Ga11 1.516 -0.013 3.453 +1.88 +0.20", "Ga12 -1.516 -1.508 2.817 +1.99 -0.26", "O13 -2.938 1.529 -0.461 -1.30 -0.19", "Ga14 -0.098 2.918 -0.038 +1.91 +0.24", "O15 -0.491 3.122 -1.807 -1.30 -0.16", "Ga16 0.078 -3.009 0.077 +1.91 -0.48", "Ga17 3.095 1.439 0.678 +1.95 +0.54", "O18 -3.396 -1.606 2.114 -1.31 -0.31", "O19 3.213 2.944 -0.479 -1.29 +0.32"]}, "references": {"Li_Ga(-2)": "One Li lies on a 6-fold site of Ga, with 6 O at 1.98 to 2.26 Å. The site of Ga that holds Li is of kind 2 of 2, which has 6 O at 1.94 to 2.07 Å in the perfect crystal.", "S_O(0)": "One S lies 0.43 Å from a 3-fold site of O, with 3 Ga at 2.18 to 2.28 Å. The site of O that holds S is of kind 3 of 3, which has 3 Ga at 1.84 to 1.94 Å in the perfect crystal."}, "primitive_cell_Å": ["0.0000 3.0398 0.0000", "-1.3888 0.0000 5.6410", "6.1283 -1.5199 0.0022"], "supercell_matrix": [[-2, -2, -1], [-4, 1, 0], [1, -1, -2]], "nearest_image_Å": 12.6}, "run_times": ["r²SCAN relaxation in VASP, with core levels and a triplet's single point, 3 runs (170 atoms): 1,319 to 4,020 s each on 16 vCPUs (AMD EPYC).", "r²SCAN relaxation of the perfect cell in VASP, with core levels (170 atoms): 1,010 s on 16 vCPUs (AMD EPYC).", "r²SCAN single point in VASP, and its Bader charges in critic2, 4 runs (170 atoms): 528 to 624 s each on 16 vCPUs (AMD EPYC, Intel Xeon).", "r²SCAN single points without a core hole and with each, in VASP, from a semilocal warm-up, 4 runs (170 atoms): 945 to 2,065 s each on 16 vCPUs (AMD EPYC, Intel Xeon).", "HSE06 single point without a core hole, in VASP, from a semilocal warm-up, 4 runs (170 atoms): 2,408 to 3,185 s each on 16 vCPUs (AMD EPYC, Intel Xeon).", "HSE06 single point with a core hole, in VASP, from a semilocal warm-up, 8 runs (170 atoms): 2,447 to 4,005 s each on 16 vCPUs (AMD EPYC, Intel Xeon).", "PBEsol single points without a core hole and with each, in VASP, from a semilocal warm-up, 4 runs (170 atoms): 421 to 763 s each on 16 vCPUs (AMD EPYC, Intel Xeon).", "PBEsol single point without a core hole, in VASP, from a semilocal warm-up (170 atoms): 371 s on 16 vCPUs (AMD EPYC)."]}